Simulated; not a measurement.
{"formula": "Mg2PdH4", "space_group": "C2/c", "property": "electric field gradients and quadrupole couplings", "method": {"name": "r²SCAN", "program": "dft", "known_error": "In our tests on 74 crystals, 83 quadrupole couplings of various elements lay typically 10% from the measured ones, and within 25% four times in five, though small ones can be far off."}, "notes": ["The gradients are for atoms at rest. Vzz is the tensor's principal value of largest size. A coupling is the size of eQVzz/h, for the isotope's tabulated quadrupole moment Q (Stone, IAEA, INDC(NDS)-0833, 2021). A site's number counts its element's sites in the structure's order.", "Our tests had no ²H.", "The remaining notes are on the crystal's structure and ground state.", "The gap in r²SCAN is typically 20 to 30% too narrow, by our tests."], "caution": "Some of these results are doubtful; see the notes after them.", "values": {"sites": {"Mg1": {"Vzz_1e21_V_per_m2": 1.31, "asymmetry": 0.16, "Vzz_axis": "at 54° to the line to its nearest atom, an H", "isotope": "25Mg", "quadrupole_coupling_size_MHz": 6.31, "highest_NQR_line_MHz": 1.88}, "Mg2": {"Vzz_1e21_V_per_m2": -0.73, "asymmetry": 0.28, "Vzz_axis": "towards a neighbouring H", "isotope": "25Mg", "quadrupole_coupling_size_MHz": 3.53, "highest_NQR_line_MHz": 1.04}, "Mg3": {"Vzz_1e21_V_per_m2": 1.74, "asymmetry": 0.7, "Vzz_axis": "at 71° to the line to its nearest atom, an H", "isotope": "25Mg", "quadrupole_coupling_size_MHz": 8.38, "highest_NQR_line_MHz": 2.33}, "Pd": {"Vzz_1e21_V_per_m2": null}, "H1": {"Vzz_1e21_V_per_m2": 0.69, "asymmetry": 0.28, "isotope": "2H", "quadrupole_coupling_size_MHz": 0.047, "highest_NQR_line_MHz": 0.039}, "H2": {"Vzz_1e21_V_per_m2": 0.72, "asymmetry": 0.26, "isotope": "2H", "quadrupole_coupling_size_MHz": 0.05, "highest_NQR_line_MHz": 0.041}, "H3": {"Vzz_1e21_V_per_m2": 0.58, "asymmetry": 0.96, "isotope": "2H", "quadrupole_coupling_size_MHz": 0.04, "highest_NQR_line_MHz": 0.04}, "H4": {"Vzz_1e21_V_per_m2": 0.64, "asymmetry": 0.48, "isotope": "2H", "quadrupole_coupling_size_MHz": 0.044, "highest_NQR_line_MHz": 0.038}}}, "structure": {"cell": {"a": 15.144, "b": 6.547, "c": 6.758, "beta": 114.21}, "sites": [["Mg", "4e", 0, 0.0335, 0.25], ["Mg", "4e", 0, 0.5399, 0.25], ["Mg", "8f", 0.2341, 0.5066, 0.9197], ["Pd", "8f", 0.1223, 0.2739, 0.5711], ["H", "8f", 0.014, 0.1993, 0.5772], ["H", "8f", 0.123, 0.4714, 0.0515], ["H", "8f", 0.1381, 0.1354, 0.3757], ["H", "8f", 0.2213, 0.2067, 0.8077]], "relaxed_in": "r²SCAN", "starting_structure": "a guess, made by putting other elements into another crystal's structure, and relaxing or resizing it with learned potentials"}, "ground_state": {"method": "r²SCAN", "program": "dft", "energy_above_hull_meV_per_atom": 28, "magnetic_order": "none"}, "notes_on_the_results": {"notes": ["In 10²¹ V/m², Vzz comes out as −2.98 (asymmetry 0.60) at Pd. That isn't given as a value, since it's what is left of large parts that cancel, on which our codes have disagreed.", "Where the asymmetry is near 1, Vzz's sign and axis say little."]}, "run_times": {"this_property": ["r²SCAN single point with electric field gradients (28 atoms, 128 k-points): 4 s on 16 vCPUs (AMD EPYC)."]}}